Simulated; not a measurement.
{"formula": "Sc3GaO", "space_group": "P6_3/mmc", "property": "plasma frequency and Fermi velocity", "method": {"name": "r²SCAN", "program": "The DFT code and BoltzTraP2 26.3.1", "known_error": "In our tests on 28 metals, its plasma frequencies missed the measured ones by 13% in the median and were mostly too high, most of all in the magnets Fe and FeSn, at 1.7 and 2.6 times the measured."}, "notes": ["BoltzTraP2 interpolated the bands from 1729 irreducible k-points. The sums over the Fermi surface are at 300 K, without spin–orbit coupling. The plasma frequency is Drude's, unscreened. All electrons are taken to have one mean free path λ, which isn't calculated. Correlations that make electrons heavier are left out.", "These are the figures of the magnetic order that is given, and can change much with that order.", "The remaining notes are on the crystal's structure and ground state.", "r²SCAN can give a metal moments that are too large, or that the real one lacks, and can choose the wrong order."], "structure": {"cell": {"a": 6.114, "c": 5.132}, "sites": [["Sc", "6h", 0.8315, 0.663, 0.25], ["Ga", "2c", "1/3", "2/3", 0.25], ["O", "2a", 0, 0, 0]], "relaxed_in": "r²SCAN", "starting_structure": "a calculated one from the Alexandria database"}, "values": {"plasma_frequency_eV": 2.62, "rms_fermi_velocity_1e5_m_per_s": 2.65, "resistivity_times_mean_free_path_1e-16_ohm_m2": 21.1, "lowest_plasma_frequency_eV": 2.51, "highest_plasma_frequency_eV": 2.82, "resistivity_times_mean_free_path_along_best_axis_1e-16_ohm_m2": 18.7, "resistivity_times_mean_free_path_along_worst_axis_1e-16_ohm_m2": 22.6, "spin_polarisation_of_current_percent": 15}, "ground_state": {"method": "r²SCAN", "program": "dft", "energy_above_hull_meV_per_atom": 28, "magnetic_order": "ferromagnetic"}, "notes_on_the_results": {"notes": ["The plasma frequency is 2.51 eV in the ab plane and 2.82 along c, with a root mean square of 2.62.", "The resistivity times λ is 22.6 × 10⁻¹⁶ Ω m² in the ab plane and 18.7 along c, with a harmonic mean of 21.1.", "The mean plasma frequency is 1.99 eV for the majority spin and 1.71 eV for the minority spin, which add in squares. In these sums the two spins have 0.21 and 0.41 states per eV and atom, with root-mean-square velocities of 3.48 and 2.12 × 10⁵ m/s. With one relaxation time, the current's spin polarisation is 15%, in favour of the majority spin.", "The remaining notes are on the crystal's structure and ground state.", "The crystal lies 28 meV per atom above another structure of this formula, one from OQMD in space group Pm-3m."]}, "run_times": {"this_property": ["r²SCAN single point with band energies, 10 runs (10 atoms, 640 k-points, spin-polarised): from 16 s (bands at 50 k-points) to 42 s (bands at 864 k-points) on 16 vCPUs (AMD EPYC), summing to 4.0 min.", "BoltzTraP2, band interpolation and Boltzmann transport, 5 runs (10 atoms, 14 bands): from 4 s (50 irreducible k-points) to 31 s (1,729 irreducible k-points) on 4 vCPUs (Intel Xeon), summing to 52 s.", "Together these used 68 vCPU-minutes."]}}